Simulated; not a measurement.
{"formula": "CeNbO4", "space_group": "C2/c", "property": "vacancy", "of": {"defect": "O vacancy", "charge": 0}, "method": {"name": "r²SCAN+U (U = 1 eV on Ce) supercell, relaxed in a fixed cell", "program": "dft"}, "notes": ["Only the neutral defect was calculated, though in a crystal with a gap a charged one may cost less.", "An element's sites are numbered in the order in which the structure lists them.", "The remaining notes are on the crystal's structure and ground state.", "In our tests on UO₂, CeO₂ and CeF₃, the gap in r²SCAN+U was about 1 to 3 eV too narrow (against the measured gaps in Chen and Kaltsoyannis, J. Phys. Chem. C 126, 11426, 2022; Lukens et al., Chemical Science, 2023; and Itoh et al., Journal of Luminescence, 2009).", "r²SCAN+U can choose the wrong magnetic order, or give one to a crystal that really has none."], "caution": "The crystal's structure or ground state is in some doubt; see the notes after the results.", "values": {"formation_energy_with_its_atom_put_in_its_element_eV": null, "element_as": null, "change_of_net_moment_muB": null}, "structure": {"cell": {"a": 7.322, "b": 11.452, "c": 5.206, "beta": 131.24}, "sites": [["Ce", "4e", 0, 0.1292, 0.25], ["Nb", "4e", 0, 0.6055, 0.25], ["O", "8f", 0.1519, 0.2946, 0.6617], ["O", "8f", 0.2388, 0.4666, 0.1856]], "relaxed_in": "r²SCAN+U (U = 1 eV on Ce)", "starting_structure": "a measured one from the Crystallography Open Database"}, "ground_state": {"method": "r²SCAN+U", "program": "dft", "energy_above_hull_meV_per_atom": 0, "magnetic_order": "ferromagnetic", "kind_of_order_is_decided_in_this_method": false}, "notes_on_the_results": {"notes": ["Its energy isn't settled. It changes the moments of atoms over 5.1 Å away by up to 1.9 μB, so the supercell has left the crystal's magnetic state. In a supercell of 60 atoms that repeats every 10.2 Å, the calculation gave 6.20 eV for the vacancy on O2, against O₂'s fitted energy. The cell's net moment changed by −10.00 μB. A lone vacancy's energy in this crystal may be very different, so nothing here counts as a value. A learned potential (PET-OMat) gave DFT its first guess.", "The remaining notes are on the crystal's structure and ground state.", "The magnetic order is undecided, since the lowest states are too close to rank with confidence.", "The gap depends on the order: in r²SCAN+U and on the same k-points, another state, with opposed spins and no net moment, has a gap that is 0.08 eV wider."]}, "run_times": {"this_property": ["The learned potential PET-OMat, relaxations of a supercell with a vacancy (59 atoms, 2 defect positions): 70 s on 16 vCPUs (Intel Xeon).", "r²SCAN+U relaxation in a fixed cell, with its SCF unconverged, 2 runs (59 atoms, 2×2×2 k-mesh, spin-polarised): 13 min (3 steps) and 17 min (4 steps) on 16 vCPUs (AMD EPYC).", "r²SCAN+U relaxation in a fixed cell, 2 runs (59 atoms, 2×2×2 k-mesh, spin-polarised, 9 steps): 45 to 76 min each on 32 vCPUs.", "r²SCAN+U relaxation in a fixed cell, 5 runs (2×2×2 k-mesh, spin-polarised): from 16 min (60 atoms, 7 steps) to 29 min (59 atoms, 9 steps) on 16 vCPUs, summing to 1.8 h.", "r²SCAN+U single point (12 atoms, 40 k-points, spin-polarised): 28 s on 4 vCPUs (AMD EPYC).", "r²SCAN+U single point, 2 runs (spin-polarised): 39 s (12 atoms, 120 k-points) and 10 min (59 atoms, 24 k-points) on 16 vCPUs (AMD EPYC).", "Together these used 104 vCPU-hours.", "Its runs, timed or not, include those on the perfect crystal, but not any shared ones behind its element's energy."]}}